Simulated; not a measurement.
{"formula": "Ag2WO4", "space_group": "Pnnm", "property": "relaxed structure and ground state", "method": {"name": "rev-vdW-DF2", "program": "VASP 6.6.1", "in_general": "The crystal is relaxed with density functional theory in VASP, a plane-wave PAW code, using rev-vdW-DF2, a nonlocal van der Waals functional, with spin. DFT starts from a learned potential's guess (PET-MAD or PET-OMat) where that lies near the starting structure, and from the starting structure too where the guess goes far. A few collinear magnetic orders are tried wherever a moment survives, and the relaxation keeps the starting symmetry unless such an order lowers it. All this is at 0 K, for perfectly ordered crystals, without zero-point energy, spin–orbit coupling or a Hubbard U. VASP gives the energies, forces and stresses, and our own optimiser moves the atoms and the cell, with the stress corrected for the finite cutoff."}, "structure": {"cell": {"a": 5.788, "b": 11.113, "c": 11.897}, "sites": [["Ag", "2a", 0, 0, 0], ["Ag", "2c", 0, 0.5, 0], ["Ag", "4e", 0, 0, 0.3681], ["Ag", "8h", 0.0366, 0.2364, 0.1798], ["W", "4f", 0, 0.5, 0.3494], ["W", "4g", 0.4402, 0.7542, 0], ["O", "4g", 0.1638, 0.6724, 0], ["O", "4g", 0.3593, 0.0925, 0], ["O", "8h", 0.1021, 0.8099, 0.3822], ["O", "8h", 0.1884, 0.5803, 0.2562], ["O", "8h", 0.2145, 0.3744, 0.3862]], "relaxed_in": "rev-vdW-DF2", "starting_structure": "a calculated one from the Materials Project", "before_relaxation": {"space_group": "Pnn2", "cell": {"a": 5.95, "b": 11.164, "c": 12.305}, "sites": [["Ag", "2a", 0, 0, 0], ["Ag", "2a", 0, 0, 0.3267], ["Ag", "2a", 0, 0, 0.6621], ["Ag", "2b", 0, 0.5, 0.3111], ["Ag", "4c", 0.0132, 0.2458, 0.1433], ["Ag", "4c", 0.0204, 0.2378, 0.4981], ["W", "2b", 0, 0.5, 0.6748], ["W", "2b", 0, 0.5, 0.964], ["W", "4c", 0.0359, 0.2494, 0.8216], ["O", "4c", 0.1276, 0.8109, 0.9366], ["O", "4c", 0.1354, 0.8114, 0.7086], ["O", "4c", 0.1497, 0.5872, 0.8205], ["O", "4c", 0.1858, 0.5795, 0.5821], ["O", "4c", 0.1921, 0.5751, 0.0567], ["O", "4c", 0.1985, 0.3666, 0.709], ["O", "4c", 0.2005, 0.3657, 0.9319], ["O", "4c", 0.2111, 0.6539, 0.3179]]}}, "values": {"volume_Å3_per_atom": 13.66, "density_g_per_cm3": 8.05, "formation_energy_eV_per_atom": -1.34, "band_gap_eV": 1.65, "least_direct_gap_eV": 1.69, "magnetic_order": "none"}, "notes_on_the_results": {"notes": ["Relaxed Ag₂WO₄: space group Pnnm, 56 atoms in the primitive cell, 13.66 Å³ per atom, 8.05 g/cm³", "The crystal began in space group Pnn2 with 56 atoms in the primitive cell, and ended within 0.03 Å of this higher symmetry.", "Neighbours: Ag1 has 6 O (2 at 2.32 and 4 at 2.55 Å). Ag2 has 2 O at 2.14 Å (180° apart). Ag3 has 4 O (2 at 2.20 and 2 at 2.50 Å, the nearest two 171° apart) and 1 Ag at 3.14 Å [AgO₄, with angles of 84, 101, 107 and 171°]. Ag4 has 6 O at 2.36 to 2.64 Å [1 more O at 3.07 Å]. W1 has 6 O (2 at 1.79, 2 at 1.92 and 2 at 2.22 Å) [WO₆ octahedron, uneven bonds, angles 72 to 104°]. W2 has 6 O (3 at 1.83 to 1.84 and 3 at 2.06 to 2.10 Å) [WO₆ octahedron, uneven bonds, angles 73 to 105°]. O1 has 1 W at 1.84 Å and 3 Ag (1 at 2.14 and 2 at 2.64 Å). O2 has 3 W (1 at 2.06 and 2 at 2.22 Å) and 1 Ag at 2.32 Å. O3 has 1 W at 1.83 Å and 3 Ag (1 at 2.20, 1 at 2.36 and 1 at 2.59 Å). O4 has 1 W at 1.79 Å and 3 Ag (1 at 2.47, 1 at 2.50 and 1 at 2.58 Å). O5 has 2 W at 1.92 and 2.10 Å (110° apart) and 2 Ag at 2.37 and 2.55 Å. The shortest Ag–W distance is 3.25 Å and W–W 3.29 Å.", "DFT ends in this structure from the starting structure. From a learned potential's guess it ends instead in another form, with space group Pnnm and 13.53 Å³ per atom, which is 13 meV per atom lower.", "Written out, that form is {\"group\": \"Pnnm\", \"cell\": {\"a\": 6.233, \"b\": 10.096, \"c\": 12.037}, \"sites\": [[\"Ag\", \"2a\", 0, 0, 0], [\"Ag\", \"2c\", 0, 0.5, 0], [\"Ag\", \"4e\", 0, 0, 0.2728], [\"Ag\", \"8h\", -0.0167, 0.2465, 0.1417], [\"W\", \"4f\", 0, 0.5, 0.3554], [\"W\", \"4g\", 0.5188, 0.7228, 0], [\"O\", \"4g\", 0.3054, 0.6029, 0], [\"O\", \"4g\", 0.3387, 0.0826, 0], [\"O\", \"8h\", 0.1904, 0.8252, 0.3851], [\"O\", \"8h\", 0.1874, 0.575, 0.2611], [\"O\", \"8h\", 0.1599, 0.3422, 0.3884]]}", "Neighbours in that form: Ag1 has 6 O (2 at 2.27 and 4 at 2.97 Å, the nearest two 180° apart) and 4 Ag at 3.02 Å [4 more O at 3.56 Å]. Ag2 has 6 O (2 at 2.17 and 4 at 2.96 Å, the nearest two 180° apart) and 4 Ag at 3.08 Å [4 more O at 3.44 Å]. Ag3 has 4 O (2 at 2.13 and 2 at 2.52 Å, the nearest two 158° apart) and 2 Ag at 2.95 Å [AgO₄, with angles of 85, 107, 115 and 158°]. Ag4 has 5 O (2 at 2.21 to 2.24, 1 at 2.54 and 2 at 2.91 to 2.93 Å, the nearest two 162° apart) and 3 Ag (1 at 2.95, 1 at 3.02 and 1 at 3.08 Å) [2 more O at 3.21 to 3.25 Å]. W1 has 6 O (2 at 1.80, 2 at 1.92 and 2 at 2.18 Å) [WO₆ octahedron, uneven bonds, angles 74 to 102°]. W2 has 6 O (3 at 1.80 to 1.81 and 3 at 2.12 to 2.16 Å) [WO₆ octahedron, uneven bonds, angles 72 to 105°]. O1 has 1 W at 1.80 Å and 3 Ag (1 at 2.17 and 2 at 2.91 Å). O2 has 3 W (1 at 2.16 and 2 at 2.18 Å) and 1 Ag at 2.27 Å. O3 and O4 have 1 W at 1.80 to 1.81 Å and 3 Ag (1 at 2.13 to 2.21, 1 at 2.52 to 2.54 and 1 at 2.93 to 2.96 Å). O5 has 2 W at 1.92 and 2.12 Å and 2 Ag at 2.24 and 2.97 Å. The shortest W–W distance is 3.30 Å and Ag–W 3.48 Å.", "What follows is of the first structure, and not of that form.", "Formation energy: −1.340 eV per atom, from fcc Ag (space group Fm-3m), bcc W (space group Im-3m) and O₂ molecules.", "Magnetism: no moments survive from a start with parallel spins.", "Band gap (rev-vdW-DF2): 1.65 eV, indirect, from a point near k = (0.2, 0, 0.33) to a point near k = (0, 0.44, 0). The least direct gap is 1.69 eV, at a point near k = (0, 0.33, 0). Here k is in the reciprocal axes of the conventional cell."]}, "run_times": {"this_calculation": ["The learned potential PET-MAD, first guess at the structure, which DFT may not use (56 atoms): 23 s on 4 vCPUs (Intel Xeon).", "VASP, rev-vdW-DF2 single point, 5 runs (56 atoms, light settings): from 5.2 min (8 k-points) to 17 min (12 k-points, spin-polarised) on 32 vCPUs, summing to 55 min.", "The learned potential PET-OMat, finite-difference Hessian to precondition DFT's relaxation, 5 runs (56 atoms): 17 to 28 s each on 4 vCPUs, summing to 1.8 min.", "VASP, rev-vdW-DF2 relaxation, 5 runs (56 atoms): from 32 min (8 k-points, 4 steps) to 57 min (12 k-points, 8 steps) on 32 vCPUs, summing to 3.6 h.", "VASP, rev-vdW-DF2 single point with band energies (56 atoms, 12 k-points, bands at 79 k-points): 61 min on 32 vCPUs (AMD EPYC).", "Together these used 178 vCPU-hours."]}}